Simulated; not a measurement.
{"series": "Exchange of F in MoF5 with a co-reactant, in the gas", "what_changes": "the co-reactant", "about": "These values are gathered from the members' own records, and the series may have further members that aren't given here. A pair of members is compared in the methods that have both. The methods disagree on it if two put it in opposite orders, each by more than any stated margin, and it's otherwise too close to tell if one is within that margin. Signs are counted likewise. A percentage is null where the mean size is within the margin. Agreement between methods doesn't show that they're right.", "quantities": [{"quantity": "the reaction's enthalpy at 298 K, in kJ/mol", "methods_and_checks": ["Single points, in Gaussian bases, on PBE0-D3(BJ) structures, with shared vibrational and spin–orbit terms. CCSD(T) is in a triple-zeta basis, with MP2's correction to quadruple zeta. A member may never have been made. The check that follows covers only the members that are marked as within it. On 30 measured exchange enthalpies (nearly all the mean, per ligand, of replacing all of a centre's halides, methyls or hydrides with HF or water), ωB97M-V is off by a mean of 5 kJ/mol (11%), and passes the marks that were set beforehand."], "members": [{"member": "H2, which leaves H on the centre and gives H–F", "ωB97M-V": 78.8, "PBE0-D3(BJ)": 77.7, "r²SCAN-D4": 100.7, "ωB97M(2)": 84.8, "CCSD(T)": 69.3}, {"member": "SiH4, which leaves H on the centre and gives SiH3–F", "ωB97M-V": -31.4, "PBE0-D3(BJ)": -22.4, "r²SCAN-D4": -13.5, "ωB97M(2)": -24.6, "CCSD(T)": -42.3}, {"member": "NH3, which leaves NH2 on the centre and gives H–F", "ωB97M-V": -20.2, "PBE0-D3(BJ)": -25.1, "r²SCAN-D4": -13.8, "ωB97M(2)": -21.9, "CCSD(T)": -36.4}], "agreement": {"margin": 4.0, "all methods": {"on_each_member's_sign": {"agree": 3, "disagree": 0}, "on_each_pair's_order": {"agree": 2, "disagree": 0, "too_close_to_tell": 1}}, "PBE0-D3(BJ) against ωB97M-V": {"on_each_member's_sign": {"agree": 3, "disagree": 0}, "on_each_pair's_order": {"agree": 2, "disagree": 0, "too_close_to_tell": 1}, "mean_difference": 1.0, "mean_absolute_difference_as_percent_of_the_mean_size": 11.5, "mean_absolute_difference_in_changes_between_members_as_percent_of_their_mean_size": 12.6}, "r²SCAN-D4 against ωB97M-V": {"on_each_member's_sign": {"agree": 3, "disagree": 0}, "on_each_pair's_order": {"agree": 2, "disagree": 0, "too_close_to_tell": 1}, "mean_difference": 15.4, "mean_absolute_difference_as_percent_of_the_mean_size": 35.4, "mean_absolute_difference_in_changes_between_members_as_percent_of_their_mean_size": 14.1}, "ωB97M(2) against ωB97M-V": {"on_each_member's_sign": {"agree": 3, "disagree": 0}, "on_each_pair's_order": {"agree": 2, "disagree": 0, "too_close_to_tell": 1}, "mean_difference": 3.7, "mean_absolute_difference_as_percent_of_the_mean_size": 11.1, "mean_absolute_difference_in_changes_between_members_as_percent_of_their_mean_size": 7.7}, "CCSD(T) against ωB97M-V": {"on_each_member's_sign": {"agree": 3, "disagree": 0}, "on_each_pair's_order": {"agree": 3, "disagree": 0}, "mean_difference": -12.2, "mean_absolute_difference_as_percent_of_the_mean_size": 28.1, "mean_absolute_difference_in_changes_between_members_as_percent_of_their_mean_size": 6.1}}}, {"quantity": "the saddle point's enthalpy over the separate reactants at 298 K, in kJ/mol", "methods_and_checks": ["Single points, in Gaussian bases, on PBE0-D3(BJ) structures, with shared vibrational and spin–orbit terms. CCSD(T) is in a triple-zeta basis, with MP2's correction to quadruple zeta. A member may never have been made. The check that follows covers only the members that are marked as within it. A check on 9 measured activation energies (of β-hydride elimination from alkyls of B, Al and Ga, and of the decay of SiH4, Si2H6 and GeH4) missed its marks, as only 5 gave a saddle in PBE0. With ωB97M-V added for such saddles, 9 of the same cases give one, and ωB97M-V is off by a mean of 10 kJ/mol (6.3%), and most on Si2H6, whose saddle lies under its products. Its changes between like molecules are 83% off, and too few are clear for a verdict. Any complex of the two reactants isn't calculated here. Where a Lewis acid meets a base such as NH3 or H2O, the barrier from their complex can be higher by 100 kJ/mol or more."]}]}